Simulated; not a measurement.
{"formula": "PaPd6Cu", "space_group": "P4/mmm", "property": "optical response and colour of a metal", "method": {"name": "r²SCAN", "program": "dft", "known_error": "In our tests on 21 metals, its reflectance near 633 nm missed the measured one by 4 percentage points in the median, but by 19 to 28 in copper, TiN and AuAl₂, and in an earlier test by 38 in VN."}, "notes": ["The spectrum is that of independent particles, without local fields or spin–orbit coupling. The free electrons' damping isn't calculated, but taken as 0.1 eV. The transitions between bands are smeared by 0.1 eV, and their lifetimes, which would smooth peaks and dips, are left out.", "A reflectance is a flat surface's at normal incidence, and the colour is that of its mirror reflection in daylight. They and ε are means over polarisations. The film is free-standing and has that mean ε, and the sunlight is AM1.5G. The sphere is far smaller than the wavelength, and a value for a range is a mean over photon energy. The dip is the lowest clear local minimum from 390 to 750 nm, and its place is only rough.", "Correlation, which makes the electrons of a narrow f band heavier, is left out, so the real plasma energies are probably lower. r²SCAN misplaces the f levels of Pa, so the transitions from or to them are unreliable.", "The lowest plasmon is taken as the first energy at which ε₁ rises through zero with an ε₂ under 2, or under 5 if that zero is sharp. The strongest peak of energy loss can lie far higher. Over 8 eV ε₁ often grazes zero, so the plasmon can be many eV wide, and another zero could have counted. Its energy hasn't been tested against measurement.", "The remaining notes are on the crystal's structure and ground state.", "Few compounds of Pa have been made, so a missing competing phase is likelier than usual.", "DFT can miss strong correlation in the 5f bands of protactinium, so the real states at the Fermi level may be quite different."], "structure": {"cell": {"a": 5.638, "c": 3.979}, "sites": [["Pa", "1a", 0, 0, 0], ["Pd", "2f", 0, 0.5, 0], ["Pd", "4k", 0.255, 0.255, 0.5], ["Cu", "1c", 0.5, 0.5, 0]], "relaxed_in": "r²SCAN", "starting_structure": "a calculated one from the Alexandria database"}, "values": {"unscreened_plasma_energy_of_free_electrons_eV": 3.48, "least_unscreened_plasma_energy_over_polarisations_eV": 3.31, "polarisation_of_plasmon_and_onset": "none, as they are those of the mean ε", "lowest_plasmon_eV": 10.71, "interband_onset_eV": null, "reflectance_percent": {"450 nm": 53, "550 nm": 49, "633 nm": 52, "650 nm": 53}, "permittivity_at_633_nm": {"ε1": 5.7, "ε2": 23}, "dip_in_reflectance": {"wavelength_nm": 550, "reflectance_percent": 49}, "interband_ε2": {"0.5 eV": 30, "0.75 eV": 37, "1 eV": 27, "1.25 eV": 27, "1.5 eV": 26, "2 eV": 22, "3 eV": 23, "5 eV": 10}, "colour_CIELAB": {"L*": 76, "a*": 3, "b*": -3, "C*": 5}, "sunlight_absorbed_by_an_opaque_piece_percent": 46, "daylight_through_a_10_nm_film_percent": 22, "width_of_hyperbolic_range_eV": 0.0, "absorption_of_a_small_sphere_in_water_um2_per_um3": {"400 to 700 nm": 10, "700 to 1350 nm": 4.3}, "mean_interband_ε2_from_800_to_2500_nm": 29}, "ground_state": {"method": "r²SCAN", "program": "dft", "energy_above_hull_meV_per_atom": 0, "magnetic_order": "none"}, "notes_on_the_results": {"notes": ["The free electrons' plasma energy is 3.48 eV (3.6 across c and 3.3 along c). The mean ε₁ first rises through zero at 0.50 eV, but with an ε₂ of 39 that is too damped to count as a plasmon. The lowest zero that is sharp, or has little loss, is the plasmon at 10.71 eV.", "Up to 8 eV, the mean ε₂ of the transitions between bands has local peaks of 39 at 0.7 eV and 24 at 2.8 eV. It is already over 1 at 0.3 eV, the lowest energy that is looked at, so no onset is given. A clear window, in which it stays under 1 just above the plasmon, is looked for only where the plasmon lies under 5 eV.", "At 633 nm, depending on the polarisation, it reflects 53% across c and 50% along c, a contrast of 3 points.", "The absorption of a small sphere of it in water has no strong, clear peak between 0.5 and 5 eV, but rises to 52 μm² per μm³ by 5 eV. The sphere's plasmon needs ε₁ near −3.5 and a small ε₂.", "From 0.77 eV to 0.89 eV, ε₁ is negative for one polarisation and positive for another, and that is the widest of several such stretches. But to count as hyperbolic it has to be larger in size than ε₂ in both, and no such range is 0.05 eV wide. Within that stretch it comes nearest at 0.84 eV, where ε is 8.0 + 31i across c and −1.9 + 37i along c."]}, "run_times": {"this_property": ["r²SCAN single point with independent-particle optics (8 atoms, 448 k-points, 112-point k-mesh for the optics, 152 bands, k·p interpolation between the k-points): 2.5 min on 4 vCPUs (Intel Xeon)."]}}